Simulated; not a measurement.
{"material": "amorphous SiO₂/largely crystalline HfO₂ with an oxide layer of 75% Cs and 25% Mg", "family": "dipole layers between amorphous silica and largely crystalline hafnia", "design": {"dopant": "Cs", "codopant": "Mg", "share": 25}, "added_cations_1e14_per_cm2": {"Cs": 5.44, "Mg": 1.81}, "method": "Learned potentials made this structure. NEP89 quenched the two films, and PET-MAD relaxed them, and then, with every mass set to 25 u, melted the middle of the stack at 5000 K, held it at 3200 K for 4.5 ps, cooled it to 1400 K in 9 ps and then to 100 K, and relaxed it. r²SCAN at 500 eV (PAW, Γ point, dipole correction) then relaxed it for up to 12 steps, towards 0.12 eV/Å. Atoms tagged 0 stayed where the potentials put them, and those tagged 2 moved as one body. The undoped stacks' and crystalline oxides' values were calculated beforehand in the DFT code, with the same PAW files. A threshold shift is the vacuum step of a blank, which is the same stack with a layer of HfO₂, less this stack's.", "check_against_measurements": "This method missed its check: for six elements, differences between mean shifts were 0.32 V off, where 0.25 was allowed and predicting no change gives 0.44. That supports a large change's direction, and not its size. The other quantities are unchecked. No measured shift was compared for Cs.", "limits": "There is no silicon channel, gate metal or fixed charge, and the layer was put at the interface by hand. The potentials have no explicit long-range electrostatics. PET-MAD's energies favour large dipoles more than r²SCAN's do, so it probably exaggerates differences between layers. The slab's free faces can set its gap. The melt's height is fixed by an assumed volume for each oxide, which the added thickness mostly repeats.", "note": "This is one small glass. Its step scatters from glass to glass by 0.6 to 1.2 V, depending on the layer, so only the mean of many is a prediction. A state's shares are as the DFT code divides it among the atoms, and another division would give other shares.", "zero_of_the_shifts": "The blank only adds HfO₂ to HfO₂, which should shift nothing, yet its vacuum step lies 0.26 ± 0.05 V from that of the stack with no layer, for an unknown cause. So the zero of these shifts is unsure by about that much, and those from the blank were mostly more negative than the measured ones.", "threshold_shift_of_all_cells_V": {"mean": -1.752, "standard_error": 0.116, "cells": 122, "mean_from_the_stack_with_no_layer": -1.481}, "r2SCAN": {"vacuum_step_hafnia_less_silica_eV": 0.829, "slab_gap_eV": 2.974, "highest_filled_state_shares": {"O": 0.93, "Si": 0.0, "Hf": 0.06, "Cs": 0.01, "Mg": 0.0}, "lowest_empty_state_shares": {"O": 0.66, "Si": 0.29, "Hf": 0.0, "Cs": 0.05, "Mg": 0.0}, "threshold_shift_V": -1.563, "largest_force_left_eV_per_angstrom": 0.078, "dopants": {"Cs": {"effective_coordination_number": 6.21, "oxygen_bond_angstrom": 3.201, "share_of_its_oxygens_on_Si": 0.59, "share_of_its_oxygens_on_Hf": 0.44}, "Mg": {"effective_coordination_number": 4.37, "oxygen_bond_angstrom": 1.985, "share_of_its_oxygens_on_Si": 0.11, "share_of_its_oxygens_on_Hf": 0.89}}, "Si_O_Si_bridges": 46, "oxygens_on_one_Si": 4, "O_O_bonds": 0}, "structure_from_the_learned_potentials": {"cell_angstrom": [10.5, 10.5, 30.0], "elements": "O O Si O O O O O O O Si O O O Si Si O O Si Si O O Si Si O O Si O Si Si O Si Si Si Si Si O Si Si O Si O Si O O O O O Si O O O O O O Si O O O O O O O Si O O Si O O O O O O Hf Hf Hf O O O Hf O O O O O Hf O O O Hf Hf Hf O O O Hf O O O O O Hf O O O O O O O Hf O O O O Hf O Hf O O Hf Hf O O O Hf O O O O O Hf O Hf Hf Hf Hf O Hf O O O Hf O Hf Cs Cs O O Mg Mg Cs O Cs Cs Cs O O", "tags": "1010001011010010111101101000001110001111111110101111000010000010000101112211222121112211111212222121121221212212111112122111222222211112111222211111111111111", "positions_angstrom": [[10.385, 7.855, 12.116], [10.096, 2.97, 6.136], [2.019, 0.262, 11.193], [10.276, 7.886, 8.259], [8.275, 9.634, 7.615], [0.673, 5.413, 7.377], [6.689, 3.528, 13.214], [6.567, 9.819, 5.47], [1.26, 6.178, 9.75], [0.846, 0.964, 12.1], [7.968, 6.648, 6.484], [7.816, 7.354, 12.342], [10.433, 0.871, 7.68], [6.603, 4.826, 8.476], [6.296, 6.997, 11.941], [10.237, 1.318, 6.125], [3.947, 3.784, 13.122], [9.294, 2.387, 13.238], [7.645, 2.23, 13.628], [2.329, 5.569, 10.776], [8.426, 7.992, 5.629], [3.148, 1.456, 10.906], [5.408, 4.294, 12.625], [3.906, 7.888, 8.034], [3.425, 6.751, 11.004], [9.047, 0.356, 5.501], [1.273, 0.52, 8.511], [5.052, 3.951, 6.655], [8.095, 9.594, 6.002], [8.754, 8.41, 8.567], [9.315, 5.851, 10.49], [3.869, 8.299, 11.027], [3.045, 2.605, 9.699], [2.573, 0.771, 5.971], [4.541, 2.48, 7.106], [5.128, 10.182, 6.136], [2.921, 9.482, 11.723], [0.194, 2.49, 12.435], [9.169, 7.352, 11.307], [6.459, 6.319, 10.48], [6.577, 4.756, 10.079], [5.296, 8.308, 11.843], [2.415, 4.375, 13.495], [2.854, 4.144, 10.141], [1.836, 5.271, 12.265], [2.347, 10.496, 7.407], [5.609, 5.894, 12.926], [4.578, 6.407, 7.886], [9.396, 4.243, 10.116], [10.409, 3.366, 11.073], [5.42, 4.044, 10.986], [7.858, 3.813, 10.453], [7.896, 7.128, 8.053], [5.435, 1.147, 6.818], [3.135, 2.264, 6.31], [9.962, 4.317, 7.098], [7.097, 0.919, 12.94], [4.354, 2.448, 8.712], [2.32, 7.533, 7.796], [6.473, 6.124, 6.127], [8.878, 5.3, 6.374], [1.109, 0.936, 5.29], [4.108, 8.666, 9.463], [0.96, 6.769, 8.271], [9.624, 3.639, 8.544], [4.681, 8.892, 7.021], [5.628, 5.337, 7.278], [1.744, 2.052, 8.919], [3.78, 10.468, 5.212], [8.603, 8.513, 10.158], [1.365, 3.082, 13.403], [1.266, 10.168, 9.862], [5.787, 5.611, 22.778], [7.042, 2.109, 24.359], [8.5, 4.063, 19.391], [5.936, 2.215, 20.521], [8.51, 5.613, 22.964], [5.788, 2.109, 22.777], [5.75, 0.36, 24.734], [3.524, 7.55, 19.103], [5.748, 7.366, 24.734], [1.934, 7.106, 20.362], [5.42, 4.486, 16.333], [1.787, 3.913, 20.603], [0.495, 3.861, 24.726], [9.626, 7.361, 23.252], [2.436, 4.331, 17.624], [3.489, 7.132, 17.236], [7.348, 5.9, 19.516], [3.217, 0.379, 19.586], [6.897, 3.37, 16.78], [7.044, 9.108, 24.359], [7.07, 0.56, 20.402], [3.262, 2.112, 22.973], [5.79, 9.106, 22.776], [9.624, 3.861, 23.251], [0.496, 0.36, 24.726], [9.938, 7.359, 21.203], [8.512, 9.11, 22.965], [4.561, 3.784, 21.118], [8.443, 4.385, 17.29], [4.374, 7.364, 23.264], [9.995, 8.952, 19.057], [8.191, 7.359, 24.782], [2.936, 3.861, 24.786], [4.939, 7.415, 21.015], [5.748, 3.863, 24.734], [9.52, 2.101, 19.203], [8.189, 3.861, 24.778], [1.787, 9.11, 24.359], [9.823, 3.86, 21.124], [0.494, 7.361, 24.726], [7.486, 8.704, 19.604], [6.866, 2.821, 18.696], [5.785, 5.474, 20.655], [4.44, 2.023, 19.088], [8.629, 0.004, 19.092], [0.538, 5.605, 22.77], [9.958, 5.624, 19.137], [1.788, 5.609, 24.358], [7.043, 5.611, 24.359], [1.864, 0.321, 21.031], [4.602, 0.413, 21.152], [7.113, 3.823, 20.947], [9.625, 0.362, 23.253], [3.26, 9.114, 22.973], [2.936, 0.362, 24.788], [3.26, 5.613, 22.972], [0.535, 2.109, 22.772], [8.191, 0.36, 24.781], [4.376, 0.362, 23.265], [9.888, 0.262, 21.069], [0.644, 5.586, 20.702], [0.751, 9.048, 20.588], [5.961, 9.299, 20.65], [4.376, 3.863, 23.262], [1.898, 1.872, 19.033], [0.525, 2.027, 20.584], [4.704, 9.283, 19.084], [0.537, 9.106, 22.771], [8.508, 2.11, 22.965], [1.789, 2.11, 24.358], [2.934, 7.361, 24.787], [3.21, 3.678, 19.224], [9.191, 9.647, 14.117], [0.602, 6.796, 16.571], [4.318, 5.53, 19.266], [2.19, 9.211, 19.047], [3.643, 5.299, 16.461], [8.806, 7.282, 19.588], [6.461, 7.795, 16.855], [7.584, 2.255, 15.238], [0.325, 2.613, 16.5], [4.457, 0.763, 13.974], [6.791, 0.77, 10.082], [2.447, 5.088, 14.881], [8.214, 10.464, 17.278]]}, "structure_after_r2SCAN": {"cell_angstrom": [10.5, 10.5, 30.0], "elements": "O O Si O O O O O O O Si O O O Si Si O O Si Si O O Si Si O O Si O Si Si O Si Si Si Si Si O Si Si O Si O Si O O O O O Si O O O O O O Si O O O O O O O Si O O Si O O O O O O Hf Hf Hf O O O Hf O O O O O Hf O O O Hf Hf Hf O O O Hf O O O O O Hf O O O O O O O Hf O O O O Hf O Hf O O Hf Hf O O O Hf O O O O O Hf O Hf Hf Hf Hf O Hf O O O Hf O Hf Cs Cs O O Mg Mg Cs O Cs Cs Cs O O", "tags": "1010001011010010111101101000001110001111111110101111000010000010000101112211222121112211111212222121121221212212111112122111222222211112111222211111111111111", "positions_angstrom": [[10.403, 7.792, 12.062], [10.096, 2.97, 6.136], [2.044, 0.197, 11.177], [10.276, 7.886, 8.259], [8.275, 9.634, 7.615], [0.673, 5.413, 7.377], [6.657, 3.282, 13.207], [6.567, 9.819, 5.47], [1.252, 6.153, 9.744], [0.838, 0.874, 12.039], [7.968, 6.648, 6.484], [7.817, 7.243, 12.336], [10.433, 0.871, 7.68], [6.603, 4.826, 8.476], [6.295, 6.862, 11.965], [10.237, 1.318, 6.125], [3.926, 3.626, 13.044], [9.234, 2.196, 13.116], [7.609, 1.937, 13.498], [2.299, 5.525, 10.79], [8.426, 7.992, 5.629], [3.152, 1.406, 10.876], [5.415, 4.105, 12.609], [3.906, 7.888, 8.034], [3.406, 6.694, 11.003], [9.047, 0.356, 5.501], [1.273, 0.52, 8.511], [5.052, 3.951, 6.655], [8.095, 9.594, 6.002], [8.754, 8.41, 8.567], [9.295, 5.803, 10.473], [3.883, 8.227, 11.051], [3.044, 2.579, 9.707], [2.573, 0.771, 5.971], [4.541, 2.48, 7.106], [5.128, 10.182, 6.136], [2.944, 9.424, 11.711], [0.16, 2.368, 12.386], [9.158, 7.303, 11.296], [6.424, 6.227, 10.488], [6.567, 4.672, 10.076], [5.29, 8.168, 11.888], [2.407, 4.213, 13.471], [2.845, 4.12, 10.126], [1.841, 5.181, 12.278], [2.347, 10.496, 7.407], [5.665, 5.704, 12.928], [4.578, 6.407, 7.886], [9.388, 4.197, 10.123], [10.402, 3.302, 11.052], [5.426, 3.917, 10.961], [7.856, 3.746, 10.437], [7.896, 7.128, 8.053], [5.435, 1.147, 6.818], [3.135, 2.264, 6.31], [9.962, 4.317, 7.098], [7.027, 0.686, 12.744], [4.354, 2.448, 8.712], [2.32, 7.533, 7.796], [6.473, 6.124, 6.127], [8.878, 5.3, 6.374], [1.109, 0.936, 5.29], [4.14, 8.613, 9.482], [0.96, 6.769, 8.271], [9.624, 3.639, 8.544], [4.681, 8.892, 7.021], [5.628, 5.337, 7.278], [1.742, 2.047, 8.907], [3.78, 10.468, 5.212], [8.582, 8.47, 10.155], [1.31, 2.97, 13.364], [1.303, 10.125, 9.825], [5.874, 4.812, 22.74], [7.129, 1.31, 24.321], [8.571, 3.292, 19.392], [6.008, 1.425, 20.493], [8.597, 4.814, 22.927], [5.875, 1.31, 22.739], [5.837, -0.439, 24.696], [3.627, 6.782, 19.127], [5.835, 6.567, 24.696], [2.001, 6.312, 20.31], [5.486, 3.789, 16.249], [1.852, 3.142, 20.488], [0.582, 3.062, 24.688], [9.713, 6.562, 23.214], [2.622, 3.414, 17.456], [3.607, 6.432, 17.253], [7.407, 5.127, 19.514], [3.292, -0.414, 19.574], [6.964, 2.696, 16.769], [7.131, 8.309, 24.321], [7.153, -0.217, 20.347], [3.349, 1.313, 22.936], [5.878, 8.307, 22.738], [9.712, 3.062, 23.213], [0.583, -0.438, 24.689], [10.013, 6.582, 21.156], [8.599, 8.311, 22.928], [4.627, 2.97, 21.057], [8.496, 3.704, 17.262], [4.461, 6.565, 23.226], [10.074, 8.186, 18.995], [8.279, 6.56, 24.744], [3.024, 3.062, 24.748], [5.025, 6.626, 20.952], [5.836, 3.064, 24.696], [9.596, 1.338, 19.162], [8.276, 3.062, 24.74], [1.874, 8.311, 24.321], [9.902, 3.073, 21.082], [0.582, 6.562, 24.689], [7.565, 7.938, 19.541], [6.914, 2.09, 18.659], [5.84, 4.671, 20.627], [4.527, 1.205, 19.018], [8.708, -0.756, 19.051], [0.625, 4.806, 22.732], [10.028, 4.839, 19.108], [1.875, 4.81, 24.32], [7.131, 4.812, 24.321], [1.941, -0.458, 21.01], [4.696, -0.371, 21.116], [7.19, 3.03, 20.927], [9.712, -0.437, 23.215], [3.347, 8.315, 22.936], [3.023, -0.437, 24.751], [3.348, 4.814, 22.934], [0.622, 1.31, 22.734], [8.278, -0.439, 24.743], [4.463, -0.437, 23.227], [9.963, -0.53, 20.998], [0.717, 4.805, 20.676], [0.813, 8.27, 20.553], [6.055, 8.526, 20.618], [4.464, 3.064, 23.224], [1.967, 1.07, 18.989], [0.606, 1.251, 20.544], [4.792, 8.519, 19.061], [0.624, 8.307, 22.734], [8.595, 1.311, 22.927], [1.876, 1.312, 24.32], [3.021, 6.562, 24.749], [3.3, 2.86, 19.144], [9.041, 9.416, 14.35], [0.666, 6.346, 16.695], [4.367, 4.731, 19.227], [2.266, 8.424, 19.026], [3.726, 4.642, 16.462], [8.866, 6.5, 19.568], [6.607, 6.908, 16.852], [7.58, 1.73, 15.098], [0.364, 1.973, 16.502], [4.49, 0.837, 14.46], [6.574, 0.563, 10.083], [2.506, 4.839, 14.889], [8.305, 9.795, 17.216]]}, "run_times": ["melt and quench of 2 cells with the learned potential PET-MAD, 64 runs (157 atoms): 2,923 to 5,324 s each on 4 vCPUs (AMD EPYC, Intel Xeon).", "r²SCAN relaxation, 126 runs (157 atoms): 111 to 1,093 s each on 16 vCPUs (AMD EPYC, Intel Xeon).", "HSE06 single point, 4 runs (157 atoms): 379 to 848 s each on 16 vCPUs (AMD EPYC, Intel Xeon)."]}